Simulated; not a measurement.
{"series": "Permittivity and gap: rutile TiO₂ with 1 Lu for Ti in 16 formula units, made neutral, in the lowest arrangement found, stress-free", "what_changes": "what makes it neutral", "about": "These values are gathered from the members' own records, and the series may have further members that aren't given here. A pair of members is compared in the methods that have both. The methods disagree on it if two put it in opposite orders, each by more than any stated margin, and it's otherwise too close to tell if one is within that margin. Signs are counted likewise. A percentage is null where the mean size is within the margin. Agreement between methods doesn't show that they're right.", "quantities": [{"quantity": "1000 over the mean static permittivity", "methods_and_checks": ["DFT in VASP at 0 K, in small ordered cells, from structures that the learned potential PET-MAD proposed. Each functional has its own relaxations. A ferroelectric cell's permittivity is that of one frozen domain. So a dopant or strain that makes it more polar can lower it here, and yet raise it at room temperature, by bringing the Curie point nearer. No such permittivity has a check against measurements. Of the checks against measurements that bear on such cells, r²SCAN+rVV10 passed 1 and missed 3, as the members' records say. It missed the check of changes with doping and alloying. A doped cell is one arrangement in one shape of cell, either of which can decide the sign of a change. Undoped rutile TiO₂ is much too soft here. Its permittivity in r²SCAN+rVV10 is about 270 along a and 440 along c, against a measured 90 and 167 at room temperature, and 115 and 251 at 4 K (Samara and Peercy). So it probably turns polar too readily with strain or dopants. In PBEsol even the stress-free crystal distorts, by its vibration at (½, ½, ¼), which the real one doesn't."], "agreement": {"margin": 0.3, "all methods": {"on_each_pair's_order": {"agree": 1, "disagree": 1, "too_close_to_tell": 1}}}}, {"quantity": "the permittivity between fields of ±1 MV/cm along the most polarisable axis", "methods_and_checks": ["DFT in VASP at 0 K, in small ordered cells, from structures that the learned potential PET-MAD proposed. Each functional has its own relaxations. Of the checks against measurements that bear on such cells, r²SCAN+rVV10 passed none and missed 1, as the members' records say. A doped cell is one arrangement in one shape of cell, either of which can decide the sign of a change."], "agreement": {"margin": 8.3, "all methods": {"on_each_pair's_order": {"agree": 3, "disagree": 0}}}}, {"quantity": "the gap, in eV", "methods_and_checks": ["DFT in VASP at 0 K, in small ordered cells, from structures that the learned potential PET-MAD proposed. Each functional has its own relaxations, but for the hybrids and any G₀W₀, which are on the r²SCAN+rVV10 structures. Of the checks against measurements that bear on such cells, HSE06 passed 1 and missed none, as the members' records say. A doped cell is one arrangement in one shape of cell, either of which can decide the sign of a change."], "agreement": {"margin": 0.02, "all methods": {"on_each_pair's_order": {"agree": 2, "disagree": 0, "too_close_to_tell": 1}}}}]}